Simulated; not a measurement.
{"material": "amorphous As₅Te₇₈S₁₁Se₆", "nominal_atomic_percent": {"As": 5.0, "S": 11.0, "Se": 6.0, "Te": 78.0}, "how_its_cells_were_made": "A learned potential (a NEP) cooled 6 melts of about 100 atoms (starting temperature 1200 K) at 0.7 K/ps, under 0.3 GPa, and another, PET-MAD, annealed them. VASP, in r²SCAN+rVV10 without spin, then relaxed each glass's atoms and volume at 0 K. The melts were cooled under a load, which was chosen to bring six trial glasses near their measured densities. So fast a quench leaves more disorder than a real glass has, and the composition may really crystallise or unmix.", "cell": "Number 3 of 6. One cell's values scatter about the glass's.", "atoms_in_the_cell": {"As": 4, "S": 11, "Se": 6, "Te": 77}, "structure": {"method": "A learned potential's quench, last relaxed in r²SCAN+rVV10 by our DFT code.", "cubic_cell_side_angstrom": 15.019, "positions_angstrom": {"As": [[0.92, 5.88, 2.21], [7.91, 12.71, 8.18], [14.61, 7.72, 14.29], [7.47, 0.87, 7.54]], "S": [[4.88, 11.6, 8.22], [8.88, 14.24, 6.82], [1.98, 3.87, 2.16], [5.99, 14.57, 8.45], [5.13, 2.23, 5.6], [10.15, 10.92, 12.23], [9.59, 12.08, 3.76], [6.48, 11.41, 6.94], [8.49, 1.53, 9.54], [0.75, 5.89, 14.95], [13.92, 4.98, 2.8]], "Se": [[13.76, 6.76, 12.21], [8.89, 6.29, 4.07], [6.96, 5.91, 0.83], [5.4, 7.72, 4.56], [5.68, 7.4, 11.75], [12.69, 11.89, 9.4]], "Te": [[9.16, 3.06, 5.8], [4.76, 8.36, 0.42], [9.64, 3.37, 14.97], [2.67, 13.13, 10.72], [4.28, 14.18, 0.37], [11.94, 0.06, 8.86], [5.2, 3.63, 9.48], [8.73, 11.72, 14.91], [7.7, 6.28, 10.68], [4.25, 4.75, 1.87], [2.79, 10.36, 0.01], [4.83, 1.13, 2.25], [12.19, 6.58, 1.81], [9.26, 9.84, 5.1], [12.05, 13.1, 2.25], [0.71, 7.71, 9.65], [7.87, 0.51, 2.87], [10.73, 13.01, 11.17], [13.56, 2.9, 6.68], [4.09, 6.86, 7.66], [11.35, 5.15, 13.66], [10.62, 0.21, 3.89], [14.32, 10.71, 7.44], [7.44, 7.75, 2.43], [9.5, 7.28, 13.52], [5.03, 4.57, 4.85], [3.26, 1.87, 8.6], [12.91, 13.49, 12.93], [14.98, 9.49, 2.23], [12.42, 8.44, 7.56], [0.85, 2.17, 5.2], [1.7, 13.06, 3.63], [2.55, 5.02, 6.14], [2.65, 0.92, 11.18], [8.96, 8.55, 9.31], [14.21, 14.99, 1.9], [8.09, 2.9, 12.72], [1.25, 13.78, 7.64], [10.09, 8.64, 0.85], [14.88, 5.38, 8.19], [3.16, 5.48, 10.15], [0.35, 13.29, 14.94], [4.69, 12.48, 12.5], [13.95, 3.28, 11.15], [4.43, 4.6, 13.86], [11.59, 0.87, 13.81], [3.51, 0.63, 4.69], [12.11, 2.29, 2.84], [11.63, 4.21, 5.01], [10.58, 2.51, 8.91], [3.0, 12.21, 5.94], [6.57, 9.25, 13.44], [14.47, 0.93, 9.77], [14.19, 10.83, 11.28], [4.95, 9.57, 9.67], [10.04, 11.05, 7.45], [3.23, 8.71, 3.74], [12.69, 8.71, 3.62], [13.4, 11.07, 0.52], [8.17, 14.34, 14.05], [13.18, 11.8, 5.18], [13.97, 6.91, 5.93], [7.57, 11.85, 2.44], [6.89, 13.99, 11.62], [2.14, 8.91, 7.6], [7.44, 10.46, 10.64], [2.08, 0.59, 14.47], [8.31, 7.32, 6.53], [12.15, 8.99, 12.07], [13.86, 2.42, 13.8], [4.07, 11.3, 3.11], [2.13, 3.92, 12.46], [5.78, 2.14, 13.94], [1.51, 9.04, 12.93], [14.7, 14.44, 5.36], [8.09, 3.29, 3.25], [10.44, 6.05, 7.78]]}}, "density": {"method": "The volume that VASP's r²SCAN+rVV10 gave after the learned potential's quench.", "known_error": "It was about 4% under the measured density in 32 chalcogenide glasses and films.", "g_per_cm3": 5.37}, "thermal_conductivity": {"method": "Calculated by the harmonic theory of Allen and Feldman, in r²SCAN+rVV10 without spin, by our plane-wave PAW DFT code. That relaxed the cell's atoms again at its volume, to 0.003 eV/Å, and found its force constants by perturbation theory, at 300 eV and Γ. They were interpolated to 4×4×4 wavevectors. The long-ranged forces of the Born charges are left out in this cell, where the filled and empty levels at that k-point, which may be a defect's, lie within 0.5 eV, and the levels there are smeared by 0.05 eV. A mode's diffusivity sums its couplings to the others by the heat flux, and we gave that sum's delta function a Gaussian's standard deviation of 0.28 meV, which is four spacings of the lower half of the modes. The modes have Bose–Einstein statistics, and the structure is frozen at every temperature. Anharmonicity, the long free paths of sound waves, any electrons' heat and a film's interfaces are left out.", "known_error": "It usually reads low, and it failed its check on changes. For about 35 chalcogenide glasses and films at room temperature, it gave a median of about 0.75 of the measured value, and 0.6 to 1.15 for eight in ten. Most bulk selenides read about 0.7, as did Ge₂Sb₂Te₅, the best-measured film, while one laboratory's films and two Te-rich glasses mostly read high. It followed the changes among bulk Ge–Ga–Se glasses, but among like tellurides it did worse than assuming none. Other temperatures are unchecked, and many such glasses soften or crystallise below 600 K.", "at_300_k_w_per_m_k": 0.143, "along_x_y_and_z_at_300_k_w_per_m_k": [0.14, 0.148, 0.141], "by_temperature_w_per_m_k": {"100 K": 0.134, "150 K": 0.139, "200 K": 0.141, "250 K": 0.142, "300 K": 0.143, "400 K": 0.143, "500 K": 0.143, "600 K": 0.144}}, "run_times": ["r²SCAN+rVV10 relaxation, perturbation theory and Allen–Feldman sums in our DFT code (98 atoms): 2,703 s on 16 vCPUs (AMD EPYC)."]}